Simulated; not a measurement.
{"reaction": "[Ge(OH)₅]⁻ + C₄H₆O₅ ⇌ [Ge(C₄H₄O₅)(OH)₃]⁻ + 2 H₂O", "what": "Exchange of hydroxide, oxide or water for C₄H₆O₅, to give Ge(IV) with 1 × L-malate, at a net charge of −1", "ligand": {"name": "L-malate", "as_a_neutral_molecule": "C₄H₆O₅", "SMILES_without_its_movable_protons,_and_with_its_donors_numbered": "[O-:1][C@@H](CC([O-:4])=[O:5])C([O-:2])=[O:3]"}, "about": "An equilibrium in water at 25 °C and infinite dilution, of the sort that decides what wet etches, cleans and polishes dissolve and keep in solution. A complex here has one central atom, and is given in its lowest form found, with whatever number of bound waters that has. Ions and ligands are crossed to fill series, so many of these species would really precipitate, polymerise or react further, or form too slowly to be seen, and none of that is considered.", "series": ["Exchange of hydroxide, oxide or water for C₄H₆O₅, to give M(IV) with 1 × L-malate, at a net charge of −1", "Exchange of hydroxide, oxide or water for L, with a charge of 0, to give Ge(IV) with 1 × L, at a net charge of −1", "Exchange of hydroxide, oxide or water for C₄H₆O₅, to give Ge(IV) with n × L-malate, at a net charge of −1", "Exchange of hydroxide, oxide or water for C₄H₆O₅, to give Ge(IV) with 1 × L-malate, at a net charge of q"], "method": {"solvent": "There are two models of the water, both inside a continuum. The fuller one gives each solute 12 explicit outer waters, beyond any that are bound to its centre. The other has no outer waters. The continuum has no hydrogen bonds, and hydrates small or highly charged ions too weakly, so without outer waters a reaction that neutralises charge is often too favourable by many powers of ten.", "structures": "The learned potential OrbMol-v2, with a cheap continuum and corrections from DFT, searched the number of bound waters, the donors, the protons' places, the shape and the conformation. The lowest forms were then relaxed in B3LYP-D4 by PySCF, in C-PCM water with SMD's radii, with def2-SVP on H to F, def2-TZVP on heavier atoms (less the main groups' f functions), and diffuse functions on N, chalcogens and halogens. They were ranked by their free energy in ωB97M-V, the main method, less 8 kJ/mol for each bound water, which is our estimate of its gain from outer waters. The lowest was given outer waters, as were any close second and any likely form with one or two more bound waters, which may last only among outer ones. The lowest of those was then taken, by that method and the potential's vibrations, or by DFT's own where those were in doubt. It's used in every method. The model with no outer waters uses the form from which that cluster was begun, which needn't be its own lowest. Except under its clusters, a species is described below as it is with no outer waters.", "outer_waters": "The learned potential searched about 250 arrangements of the outer waters on that form, and B3LYP-D4 relaxed the whole of the likeliest cluster in which the solute keeps its protons and ligands. Its vibrations are from one-sided differences of DFT's forces, less the potential's estimate of their anharmonic error. A solute X has the chemical potential of X(H₂O)₁₂, less that of (H₂O)₁₂ at a twelfth of the liquid's concentration. One minimum so stands for the liquid's many arrangements. Bound waters may come off as it relaxes, which leaves more than 12 outer ones, and those further ones are subtracted at water's own chemical potential. The solute's conformation isn't searched again among the waters, so it may keep an inner hydrogen bond that they would really open. A free ligand, or an ion with only water's ligands, usually has the mean of two or three independent searches. Any CCSD(T) value with outer waters is ωB97M-V's, plus what CCSD(T) changes in the reaction without them, in which each proton is for this counted as H₃O⁺ less H₂O. There is none if a species has another form among the waters.", "free_energies": "All methods share the terms for nuclear motion: a rigid rotor with B3LYP-D4's unscaled harmonic vibrations, from differences of its forces, with Grimme's free-rotor entropy for modes under about 100 cm⁻¹. Small imaginary wavenumbers, which waters' nearly free turns often give, count as real. The terms include the spin's multiplicity and the symmetry number, which for a complex and its clusters is that of its donors on the nearest ideal polyhedron, halved if it's chiral and its ligand isn't. A linear complex has the whole molecule's, if that is larger. Other forms, conformers and orbital degeneracy aren't counted. Solutes are at 1 mol/L, and water is the pure liquid.", "energies": "Final energies are single points by PySCF, in the def2-TZVPD basis with density fitting, in SMD's continuum of water at 25 °C, with SMD18's radii for Br and I and at least 2 Å for each metal. Elements past Kr have def2's scalar-relativistic core potentials, and there is no other relativity, no spin–orbit coupling and no counterpoise correction. The second continuum is C-PCM, with 1.2 times the van der Waals radii (1.32 Å for H, and at least 2.4 Å for metals) and no surface tensions. The values in a vacuum are on the same structures. There most ions with two or more negative charges don't bind their last electrons, which only the basis holds in. CCSD(T) is a composite estimate of its basis limit in a vacuum, with ωB97M-V's solvation energy added: Hartree–Fock in quadruple zeta, MP2's correlation extrapolated from triple and quadruple zeta (both by PySCF), and Psi4's DLPNO-CCSD(T) less its local MP2 in triple zeta, with its normal cut-offs, but for a tight one on pairs and looser ones on triples. The bases are jun-cc-pV(n+d)Z for H, B to F and Al to Cl, cc-pwCVnZ for the d block, and aug-cc-pwCVnZ less its highest diffuse shell for the heavier p block, with core potentials from Cu on. The d block's outer cores and the heavier p block's d shells are correlated, and other cores are frozen. On 14 small reactions of ours, the local approximation was 0.014 eV (0.6% of their mean size) from canonical CCSD(T) on average, and at most 0.04 eV (3%), and bound every complex a little too weakly.", "water": "With outer waters, a water molecule's chemical potential is the step from (H₂O)₁₂ to (H₂O)₁₃, by the means of about 16 searches of each. Without them, it's that of one molecule in the continuum, at 55.34 mol/L.", "properties": "Charges, spins and Wiberg's bond orders are of ωB97M-V's orbitals in SMD, in intrinsic atomic orbitals that are built on the free atoms' Hartree–Fock orbitals. The frontier levels are that calculation's too, where the lowest empty one is often a diffuse state, and the dipole is about the centre of mass.", "tests": "Of 464 species that were searched again with twice the starts, 13 came out over 14 kJ/mol lower with outer waters, which is 2.5 powers of ten in a constant, and 13 as much higher. The largest fall was 25 kJ/mol. Of 925 searches of outer waters on ions that had several, 1 ended over 25 kJ/mol above their middle one, or the lower of two. Such a stray is left out, but wouldn't be noticed in a complex with a ligand, which nearly always has only one. In 189 reactions with no outer waters, ωB97M-V/def2-QZVPPD was 2.9 kJ/mol from the main method on average (4.2% of their free energies' mean size). In 189 reactions with no outer waters, ωB97M-V by Psi4 was 0.9 kJ/mol from the main method on average (1.3% of their free energies' mean size).", "runs": "The runs below include those on rival forms, whose warnings needn't apply to the forms that are used."}, "results": [{"model": "with 12 outer waters", "equation": "[Ge(OH)₅]⁻ + C₄H₆O₅ ⇌ [Ge(C₄H₄O₅)(OH)₃]⁻ + 2 H₂O", "known_error": "We found too few measured constants of this sort to check it. As a rough guide, this is the check of our binding constants. Against 553 binding constants that were measured, or follow from measured constants, ωB97M-V's values with 12 outer waters were 2.5 powers of ten off on average (50% of their mean size), with a mean error of +1.8.", "scatter": "Independent searches of one solute's outer waters scatter by about 6 kJ/mol, which here is a standard deviation of about 1.3 in the value.", "log₁₀ K of exchange": {"ωB97M-V": 7.5, "PBE0-D3(BJ)": 8.6, "r²SCAN-D4": 6.0, "CCSD(T)": 8.4}, "agreement": "The 4 methods agree in sign, and span 2.6, or 35% of ωB97M-V's value. They share the structures and the model of the water, whose errors aren't in that spread."}, {"model": "with no outer waters", "equation": "[Ge(OH)₅]⁻ + C₄H₆O₅ ⇌ [Ge(C₄H₄O₅)(OH)₃]⁻ + 2 H₂O", "known_error": "We found too few measured constants of this sort to check it. As a rough guide, this is the check of our binding constants. Against 553 binding constants that were measured, or follow from measured constants, ωB97M-V's values with no outer waters were 9.3 powers of ten off on average (185% of their mean size), with a mean error of +9.3.", "log₁₀ K of exchange": {"ωB97M-V": 11.5, "PBE0-D3(BJ)": 12.9, "r²SCAN-D4": 11.8, "LC-ωPBE-D3(BJ)": 13.0, "CCSD(T)": 12.4}, "agreement": "The 5 methods agree in sign, and span 1.5, or 13% of ωB97M-V's value. They share the structures and the model of the water, whose errors aren't in that spread.", "in_another_continuum": {"ωB97M-V in C-PCM": 13.6}}], "free_energy's_parts_kJ_per_mol": {"ωB97M-V energy in a vacuum": -118.6, "ωB97M-V SMD solvation": 66.0, "B3LYP-D4 nuclear motion, with spin and symmetry": -13.1, "total with no outer waters": -65.7, "ωB97M-V change to the model with outer waters": 22.8, "total with 12 outer waters": -42.9}, "species": [{"species": "[Ge(OH)₅]⁻", "spin": "singlet", "coordination_number": 5, "shape": "trigonal bipyramidal", "bonds_to_the_centre": [{"donor": "OH", "B3LYP-D4_lengths_Å": [1.829, 1.829, 1.833, 1.875, 1.911], "ωB97M-V_bond_orders": [0.68, 0.67, 0.67, 0.6, 0.57]}], "ωB97M-V_charges_e": {"Ge": 1.7, "OH, on average": -0.54}, "most_positive_proton": {"on": "O", "ωB97M-V_charge_e": 0.395, "B3LYP-D4_bond_length_Å": 0.97}, "ωB97M-V_levels_eV": {"highest filled": -10.426, "lowest empty": 0.683}, "ωB97M-V_dipole_D": 5.75, "ωB97M-V_SMD_solvation_energy_kJ_per_mol": -310.9, "CCSD_T1_diagnostic": 0.0137, "B3LYP-D4_zero_point_energy_kJ_per_mol": 178.2, "B3LYP-D4_symmetric_stretch_of_the_bonds_to_the_centre_cm⁻¹": 607, "symmetry_number": 6, "searched": {"relaxations by the learned potential": 264, "constitutions ranked by DFT": 7, "forms that DFT began to relax": 7}, "other_forms": [{"form": "[GeO(OH)₃]⁻", "spin": "singlet", "shape": "tetrahedral", "donors": {"OH": 3, "O": 1}, "free_energy_above_it_with_no_outer_waters_kJ_per_mol": {"ωB97M-V": 12.7, "PBE0-D3(BJ)": 8.2, "r²SCAN-D4": 15.8, "LC-ωPBE-D3(BJ)": 8.3}}], "its_clusters_with_outer_waters": [{"hydrogen_bonds_given_to_the_outer_waters": 5, "hydrogen_bonds_taken_from_them": 7, "ωB97M-V_charge_on_them_e": -0.33, "B3LYP-D4_bonds_to_the_centre_Å": {"OH": [1.814, 1.826, 1.83, 1.887, 1.918]}, "ωB97M-V_chemical_potential_less_that_with_no_outer_waters_kJ_per_mol": -2.9}, {"hydrogen_bonds_given_to_the_outer_waters": 3, "hydrogen_bonds_taken_from_them": 6, "ωB97M-V_charge_on_them_e": -0.33, "B3LYP-D4_bonds_to_the_centre_Å": {"OH": [1.812, 1.829, 1.837, 1.879, 1.902]}, "ωB97M-V_chemical_potential_less_that_with_no_outer_waters_kJ_per_mol": -7.5}, {"hydrogen_bonds_given_to_the_outer_waters": 5, "hydrogen_bonds_taken_from_them": 6, "ωB97M-V_charge_on_them_e": -0.28, "B3LYP-D4_bonds_to_the_centre_Å": {"OH": [1.824, 1.827, 1.827, 1.871, 1.932]}, "ωB97M-V_chemical_potential_less_that_with_no_outer_waters_kJ_per_mol": 8.0}]}, {"species": "C₄H₆O₅", "spin": "singlet", "the_ligands'_movable_protons_are_on": {"alcohol O": 1, "carboxyl O (like atom 4)": 1, "carboxyl O (like atom 2)": 1}, "most_positive_proton": {"on": "O", "ωB97M-V_charge_e": 0.433, "B3LYP-D4_bond_length_Å": 0.977}, "ωB97M-V_most_negative_donor's_charge_e": -0.63, "ωB97M-V_levels_eV": {"highest filled": -10.602, "lowest empty": 0.84}, "ωB97M-V_dipole_D": 5.03, "ωB97M-V_SMD_solvation_energy_kJ_per_mol": -75.2, "CCSD_T1_diagnostic": 0.0148, "B3LYP-D4_zero_point_energy_kJ_per_mol": 286.2, "symmetry_number": 1, "searched": {"relaxations by the learned potential": 220, "constitutions ranked by DFT": 2, "forms that DFT began to relax": 5}, "its_clusters_with_outer_waters": [{"hydrogen_bonds_given_to_the_outer_waters": 3, "hydrogen_bonds_taken_from_them": 4, "ωB97M-V_charge_on_them_e": 0.13, "ωB97M-V_chemical_potential_less_that_with_no_outer_waters_kJ_per_mol": -12.7}, {"hydrogen_bonds_given_to_the_outer_waters": 2, "hydrogen_bonds_taken_from_them": 4, "ωB97M-V_charge_on_them_e": 0.09, "ωB97M-V_chemical_potential_less_that_with_no_outer_waters_kJ_per_mol": -6.0}, {"hydrogen_bonds_given_to_the_outer_waters": 3, "hydrogen_bonds_taken_from_them": 6, "ωB97M-V_charge_on_them_e": 0.03, "ωB97M-V_chemical_potential_less_that_with_no_outer_waters_kJ_per_mol": -4.9}]}, {"species": "[Ge(C₄H₄O₅)(OH)₃]⁻", "spin": "singlet", "coordination_number": 5, "shape": "trigonal bipyramidal", "opposite_each_other": ["OH and carboxyl O (like atom 2) of C₄H₄O₅"], "bonds_to_the_centre": [{"donor": "alcohol O of C₄H₄O₅", "B3LYP-D4_lengths_Å": [1.84], "ωB97M-V_bond_orders": [0.62]}, {"donor": "carboxyl O (like atom 2) of C₄H₄O₅", "B3LYP-D4_lengths_Å": [1.998], "ωB97M-V_bond_orders": [0.42]}, {"donor": "OH", "B3LYP-D4_lengths_Å": [1.8, 1.804, 1.842], "ωB97M-V_bond_orders": [0.72, 0.72, 0.65]}], "ωB97M-V_charges_e": {"Ge": 1.72, "C₄H₄O₅": -1.22, "OH, on average": -0.5}, "the_ligands'_movable_protons_are_on": {"carboxyl O (like atom 4)": 1}, "most_positive_proton": {"on": "O", "ωB97M-V_charge_e": 0.406, "B3LYP-D4_bond_length_Å": 0.97}, "ωB97M-V_levels_eV": {"highest filled": -10.08, "lowest empty": 0.696}, "ωB97M-V_dipole_D": 7.21, "ωB97M-V_SMD_solvation_energy_kJ_per_mol": -258.5, "CCSD_T1_diagnostic": 0.0151, "B3LYP-D4_zero_point_energy_kJ_per_mol": 340.0, "symmetry_number": 1, "searched": {"relaxations by the learned potential": 264, "constitutions ranked by DFT": 32, "forms that DFT began to relax": 9}, "other_forms": [{"form": "[Ge(C₄H₃O₅)(OH)₂(H₂O)]⁻", "spin": "singlet", "shape": "octahedral", "donors": {"alcohol O of C₄H₃O₅": 1, "carboxyl O (like atom 4) of C₄H₃O₅": 1, "carboxyl O (like atom 2) of C₄H₃O₅": 1, "OH": 2, "H₂O": 1}, "free_energy_above_it_with_no_outer_waters_kJ_per_mol": {"ωB97M-V": 9.3, "PBE0-D3(BJ)": 17.5, "r²SCAN-D4": 11.6, "LC-ωPBE-D3(BJ)": 14.5}}, {"form": "[Ge(C₄H₃O₅)(OH)₂]⁻", "spin": "singlet", "shape": "square pyramidal", "donors": {"alcohol O of C₄H₃O₅": 1, "carboxyl O (like atom 4) of C₄H₃O₅": 1, "carboxyl O (like atom 2) of C₄H₃O₅": 1, "OH": 2}, "free_energy_above_it_with_no_outer_waters_kJ_per_mol": {"ωB97M-V": 15.0, "PBE0-D3(BJ)": 17.8, "r²SCAN-D4": 18.2, "LC-ωPBE-D3(BJ)": 15.2}}], "B3LYP-D4_harmonic_wavenumbers_cm⁻¹": "30 66 78 90 120 136 167 210 235 240 261 274 288 305 328 330 353 419 484 560 583 600 635 644 665 684 742 796 874 888 905 914 941 958 990 1044 1113 1214 1268 1287 1335 1357 1387 1405 1440 1690 1750 3046 3062 3130 3152 3784 3786 3799", "B3LYP-D4_atoms_Å": "Ge 0.000 0.000 0.000; O 1.567 0.650 0.711; C 1.690 0.701 2.123; C 1.802 2.158 2.600; C 2.875 2.971 1.900; O 3.062 2.731 0.607; O 3.517 3.845 2.462; C 0.481 0.017 2.766; O -0.417 -0.364 1.920; O 0.402 -0.133 3.986; H 2.591 0.139 2.424; H 1.988 2.195 3.680; H 0.847 2.677 2.402; O -1.523 0.959 -0.022; O 0.484 0.484 -1.710; O -0.130 -1.783 -0.241; H 2.487 1.957 0.334; H -1.640 1.365 -0.896; H 1.395 0.222 -1.913; H -0.004 -1.991 -1.181", "forms_compared_with_outer_waters": {"about": "Each is from its own search, and as DFT left it. Their free energies are by ωB97M-V and the learned potential's vibrations, and are unsure by about 10 kJ/mol. ", "forms": [{"form": "[Ge(C₄H₄O₅)(OH)₃]⁻", "spin": "singlet", "shape": "trigonal bipyramidal", "donors": {"alcohol O of C₄H₄O₅": 1, "carboxyl O (like atom 2) of C₄H₄O₅": 1, "OH": 3}, "the_ligands'_movable_protons_are_on": {"carboxyl O (like atom 4)": 1}, "free_energy_kJ_per_mol": 0}, {"form": "[Ge(C₄H₃O₅)(OH)₂(H₂O)]⁻", "spin": "singlet", "shape": "octahedral", "donors": {"alcohol O of C₄H₃O₅": 1, "carboxyl O (like atom 4) of C₄H₃O₅": 1, "carboxyl O (like atom 2) of C₄H₃O₅": 1, "OH": 2, "H₂O": 1}, "free_energy_kJ_per_mol": 4}]}, "its_clusters_with_outer_waters": [{"hydrogen_bonds_given_to_the_outer_waters": 4, "hydrogen_bonds_taken_from_them": 8, "ωB97M-V_charge_on_them_e": -0.18, "B3LYP-D4_bonds_to_the_centre_Å": {"alcohol O of C₄H₄O₅": [1.834], "carboxyl O (like atom 2) of C₄H₄O₅": [2.016], "OH": [1.79, 1.801, 1.852]}, "ωB97M-V_chemical_potential_less_that_with_no_outer_waters_kJ_per_mol": -3.9}], "the_first_cluster's_B3LYP-D4_atoms_Å": "Ge 0.000 0.000 0.000; O 1.416 0.760 0.884; C 1.312 0.903 2.279; C 1.131 2.389 2.649; C 2.402 3.147 2.349; O 2.586 3.661 1.163; O 3.290 3.257 3.203; C 0.143 0.059 2.795; O -0.530 -0.525 1.873; O -0.104 -0.025 4.006; H 2.225 0.510 2.758; H 0.931 2.475 3.724; H 0.284 2.797 2.082; O -1.639 0.744 -0.061; O 0.536 0.756 -1.604; O 0.155 -1.746 -0.363; H 1.851 3.500 0.453; H -1.804 1.184 -0.920; H 1.373 0.387 -1.965; H 0.405 -1.922 -1.306; O -2.718 2.132 2.105; H -2.326 1.625 1.359; H -2.790 1.486 2.839; O 3.190 1.720 5.539; H 3.871 2.088 6.120; H 3.217 2.284 4.736; O 5.892 1.676 0.187; H 5.890 2.228 -0.610; H 5.887 2.318 0.940; O 1.018 3.388 -0.805; H 0.100 3.750 -0.782; H 0.910 2.454 -1.110; O 3.827 -0.119 0.003; H 3.006 0.306 0.348; H 4.555 0.539 0.117; O 2.923 -0.370 -2.511; H 3.376 -0.286 -1.626; H 3.473 0.106 -3.150; O -1.615 1.961 -2.668; H -2.107 1.475 -3.347; H -0.756 1.488 -2.542; O 2.626 -2.624 0.749; H 1.743 -2.365 0.407; H 3.186 -1.849 0.548; O -1.631 4.159 -0.985; H -1.754 4.996 -1.459; H -1.781 3.460 -1.659; O -2.840 0.317 4.299; H -3.324 -0.491 4.072; H -1.890 0.059 4.267; O 5.874 3.459 2.268; H 4.960 3.448 2.639; H 6.446 3.174 2.996; O 1.086 -2.379 -2.861; H 0.503 -2.129 -3.593; H 1.802 -1.702 -2.860"}], "run_times": ["a search by a learned potential (OrbMol-v2, with a cheap continuum), with single points by B3LYP-D4 in C-PCM water in PySCF, 2 runs (3 to 11 atoms): 18 to 78 s each on 8 vCPUs (AMD EPYC, Intel Xeon).", "relaxation of the likeliest forms by B3LYP-D4 in C-PCM water, in PySCF, 2 runs (3 to 11 atoms): 17 to 216 s each on 4 vCPUs (AMD EPYC).", "a search by a learned potential (OrbMol-v2, with a cheap continuum), with single points and forces by B3LYP-D4 in C-PCM water in PySCF (14 atoms): 85 s on 8 vCPUs (Intel Xeon).", "relaxation of the likeliest forms by B3LYP-D4 in C-PCM water, in PySCF, 3 runs (14 to 23 atoms): 85 to 728 s each on 8 vCPUs (AMD EPYC, Intel Xeon).", "vibrations by B3LYP-D4 in C-PCM water, in PySCF, 3 runs (3 to 11 atoms): 5 to 200 s each on 4 vCPUs (AMD EPYC).", "def2-TZVPD single points in PySCF, in four functionals in SMD water, and in ωB97M-V also in C-PCM and a vacuum, 13 runs (3 to 20 atoms): 11 to 936 s each on 4 vCPUs (AMD EPYC, Intel Xeon).", "a search for forms with more bound waters by a learned potential (OrbMol-v2, with a cheap continuum), with single points by B3LYP-D4 in C-PCM water in PySCF, 2 runs (14 to 23 atoms): 29 to 88 s each on 8 vCPUs (AMD EPYC).", "a search of outer waters by a learned potential (OrbMol-v2, with a cheap continuum), 8 runs (47 to 56 atoms): 556 to 1,204 s each on 32 vCPUs (AMD EPYC, Intel Xeon).", "relaxation with outer waters by B3LYP-D4 in C-PCM water, in PySCF, 8 runs (47 to 56 atoms): 436 to 1,506 s each on 16 vCPUs (AMD EPYC, Intel Xeon).", "vibrations with outer waters by B3LYP-D4 in C-PCM water, in PySCF, 15 runs (47 to 56 atoms): 1,013 to 1,993 s each on 32 vCPUs (AMD EPYC, Intel Xeon).", "def2-TZVPD single points in PySCF, in three functionals in SMD water, 6 runs (47 to 51 atoms): 666 to 992 s each on 16 vCPUs (AMD EPYC, Intel Xeon).", "a search by a learned potential (OrbMol-v2, with a cheap continuum), with single points by B3LYP-D4 in C-PCM water in PySCF (15 atoms): 135 s on 16 vCPUs (AMD EPYC).", "vibrations by B3LYP-D4 in C-PCM water, in PySCF, 4 runs (15 to 20 atoms): 137 to 531 s each on 16 vCPUs (AMD EPYC).", "a search by a learned potential (OrbMol-v2, with a cheap continuum), with single points and forces by B3LYP-D4 in C-PCM water in PySCF (26 atoms): 616 s on 16 vCPUs (Intel Xeon).", "def2-TZVPD single points in PySCF, in three functionals in SMD water, 2 runs (56 atoms): 737 to 936 s each on 32 vCPUs (AMD EPYC, Intel Xeon)."]}